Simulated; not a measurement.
{"formula": "CsPuBr6", "space_group": "R-3m", "property": "altermagnetism and spin splitting", "method": {"name": "r²SCAN+U (U = 1 eV on Pu)", "program": "dft", "known_error": "Its classing of a given order agreed with a second analysis for all 137 antiferromagnets in our tests, so it is as sure as the calculated order and structure."}, "notes": ["These values belong to the calculated collinear order, which may well not be the real one, and another order would have others.", "The values leave out spin–orbit coupling.", "The remaining notes are on the crystal's structure and ground state.", "The moments on plutonium are the spins alone, without the orbital moment, which opposes the spin and is usually as large or larger. The real moments on plutonium, and their order, may be quite different, or they may vanish.", "r²SCAN+U can choose the wrong magnetic order, or give one to a crystal that really has none."], "caution": "The crystal's structure or ground state is in some doubt; see the notes after the results.", "structure": {"cell": {"a": 10.629, "c": 9.539}, "sites": [["Cs", "3a", 0, 0, 0], ["Pu", "3b", 0, 0, 0.5], ["Br", "18h", 0.1186, 0.8814, 0.665]], "relaxed_in": "r²SCAN+U (U = 1 eV on Pu)", "starting_structure": "a calculated one from the Alexandria database"}, "values": {"is_altermagnet": false, "largest_spin_moment_within_a_sphere_μB": 3.72}, "ground_state": {"method": "r²SCAN+U", "program": "dft", "energy_above_hull_meV_per_atom": 96, "magnetic_order": "antiferromagnetic"}, "notes_on_the_results": {"notes": ["In the calculated order, spins are opposed in 2/3 of the Pu–Pu pairs at 6.91 Å and in 2/3 at 8.84 Å. The real crystal's pattern can be another.", "It isn't an altermagnet, since a translation takes one spin's atoms to the other's, which makes the two spins' bands the same at every k-point. None of the orders that were searched is one.", "The remaining notes are on the crystal's structure and ground state.", "In its magnetic order, a distortion strains the crystal by up to 0.2% and shifts atoms by up to 0.01 Å, which is averaged out in the structure that is given."]}}